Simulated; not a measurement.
{"formula": "HfCoAl5", "space_group": "P4/mmm", "property": "relaxed structure and formation energy", "method": {"name": "r²SCAN", "program": "dft", "known_error": "On alloys and other crystals with few anions or none in our tests, it missed measured formation enthalpies by 0.05 eV per atom and volumes by 1.5% on average. Its competing phases and elements may have used any of our builds. Put on one zero, their energies agreed within 0.13 meV per atom in nine of ten, but about one magnetic run in fifty ended in another state."}, "notes": ["A learned potential took the relaxation's first steps, and DFT finished it. No distortion of lower symmetry was looked for, except any that an order of spins or orbitals brings, so the crystal may be unstable against one.", "The values with spin–orbit coupling rest on a further run, with no atom moved. All the others leave it out.", "The hull is built from a list of measured and predicted phases of these elements, in the same method. Most of those were relaxed by a learned potential and then loosely by DFT, which in a few left the potential's cell as it was.", "In our tests the cohesive energies of 22 transition metals missed by 0.4 eV per atom on average, and a compound carries its elements' errors in proportion.", "The states at the Fermi level are averaged over about 0.1 eV.", "A label such as Al1 counts that element's sites, in the structure's order.", "The formation energy is relative to hcp Hf, ferromagnetic fcc Co (lower in r²SCAN than its usual form) and fcc Al.", "Our list of phases has no other structure of this formula, so none was compared.", "r²SCAN puts the magnetic metals Cr, Fe and Co too low in energy beside many of their compounds, so one that has been made can seem unstable, most of all where that element is among its competing phases. In our tests, the formation energies of CoSb, Co₂P, Zr₂Co, HfCo₂, FeGe, FeSi and Cr₃Si lay about 0.1 to 0.2 eV per atom above measured ones, but those of Pt's alloys with Cr or Fe (CrPt₃, FePt, FePt₃ and Fe₃Pt) lay about as far below."], "values": {"formation_energy_eV_per_atom": -0.439, "energy_above_hull_meV_per_atom": 0, "cohesive_energy_eV_per_atom": 4.59, "band_gap_eV": 0.0, "states_at_fermi_level_per_eV_per_atom": 0.29, "unenhanced_sommerfeld_coefficient_mJ_per_K2_per_mol_of_atoms": 0.69, "density_g_per_cm3": 5.61, "volume_Å3_per_atom": 15.76, "magnetic_order": "none", "formation_energy_with_spin_orbit_eV_per_atom": -0.438, "band_gap_with_spin_orbit_eV": 0.0, "states_at_fermi_level_with_spin_orbit_per_eV_per_atom": 0.3, "dimensions_of_bonding": 3, "is_polar": false, "nearest_neighbours_Å": {"Co–Al": 2.41, "Al–Al": 2.58, "Hf–Al": 2.87}, "neighbours": {"Hf": "12 Al (8 at 2.87 and 4 at 2.89 Å)", "Co": "8 Al at 2.41 Å [cube]", "Al1": "8 Al at 2.87 Å and 4 Hf at 2.89 Å [cuboctahedron]", "Al2": "2 Co at 2.41 Å, 7 Al (1 at 2.58, 2 at 2.87 and 4 at 2.89 Å) and 2 Hf at 2.87 Å"}, "shortest_distances_of_other_pairs_Å": {"Hf–Co": 3.31}, "lowest_mixture_of_other_formulas": [{"formula": "Co2Al5", "space_group": "P6_3/mmc", "share_of_atoms": 0.5, "formation_energy_eV_per_atom": -0.408, "structure_is_from": "the Materials Project"}, {"formula": "HfAl3", "space_group": "I4/mmm", "share_of_atoms": 0.286, "formation_energy_eV_per_atom": -0.439, "structure_is_from": "the Materials Project"}, {"formula": "HfAl2", "space_group": "P6_3/mmc", "share_of_atoms": 0.214, "formation_energy_eV_per_atom": -0.512, "structure_is_from": "the Materials Project"}], "energy_above_that_mixture_meV_per_atom": 0}, "structure": {"cell": {"a": 4.08, "c": 6.624}, "sites": [["Hf", "1a", 0, 0, 0], ["Co", "1b", 0, 0, 0.5], ["Al", "1c", 0.5, 0.5, 0], ["Al", "4i", 0, 0.5, 0.3055]], "relaxed_in": "r²SCAN", "before_relaxation": {"source": "a calculated one from the Alexandria database", "space_group": "P4/mmm", "cell": {"a": 4.105, "c": 6.674}, "sites": [["Hf", "1a", 0, 0, 0], ["Co", "1b", 0, 0, 0.5], ["Al", "1c", 0.5, 0.5, 0], ["Al", "4i", 0, 0.5, 0.3045]]}}, "notes_on_the_results": {"notes": ["The relaxed crystal is itself among the listed phases, one built by analogy with a form of HfCoGa₅.", "No lower state came from starting with parallel or opposed spins."]}, "run_times": {"relaxation_and_ground_state": ["The learned potential PET-OMat, first guess at the structure, which DFT may not use (7 atoms): 7 s on 4 vCPUs (AMD EPYC).", "r²SCAN single point, 10 runs: from 4 s (7 atoms, 294 k-points, light settings) to 15 s (14 atoms, 144 k-points, spin-polarised, light settings) on 4 vCPUs, summing to 90 s.", "r²SCAN relaxation (7 atoms, 384 k-points, 5 steps): 9 s on 4 vCPUs (AMD EPYC).", "r²SCAN relaxation (7 atoms, 810 k-points, 5 steps): 7 s on 16 vCPUs (Intel Xeon).", "r²SCAN single point with band energies (7 atoms, 384 k-points, bands at 193 k-points): 15 s on 4 vCPUs (Intel Xeon).", "r²SCAN single point with density of states (7 atoms, 245 k-points, 1,960-point k-mesh for the density of states): 7 s on 4 vCPUs (AMD EPYC).", "r²SCAN+SOC single point with density of states (7 atoms, 245 k-points, 1,960-point k-mesh for the density of states): 13 s on 16 vCPUs (Intel Xeon).", "Together these used 14 vCPU-minutes."]}}